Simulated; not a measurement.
{"material": "amorphous SiO₂/largely crystalline HfO₂ with an oxide layer of 50% In and 50% Th", "family": "dipole layers between amorphous silica and largely crystalline hafnia", "design": {"dopant": "Th", "codopant": "In", "share": 50}, "added_cations_1e14_per_cm2": {"In": 3.63, "Th": 3.63}, "method": "Learned potentials made this structure. NEP89 quenched the two films, and PET-MAD relaxed them, and then, with every mass set to 25 u, melted the middle of the stack at 5000 K, held it at 3200 K for 4.5 ps, cooled it to 1400 K in 9 ps and then to 100 K, and relaxed it. r²SCAN at 500 eV (PAW, Γ point, dipole correction) then relaxed it for up to 12 steps, towards 0.12 eV/Å. Atoms tagged 0 stayed where the potentials put them, and those tagged 2 moved as one body. The undoped stacks' and crystalline oxides' values were calculated beforehand in the DFT code, with the same PAW files. A threshold shift is the vacuum step of a blank, which is the same stack with a layer of HfO₂, less this stack's.", "check_against_measurements": "This method missed its check: for six elements, differences between mean shifts were 0.32 V off, where 0.25 was allowed and predicting no change gives 0.44. That supports a large change's direction, and not its size. The other quantities are unchecked. No measured shift was compared for In. No measured shift was compared for Th.", "limits": "There is no silicon channel, gate metal or fixed charge, and the layer was put at the interface by hand. The potentials have no explicit long-range electrostatics. PET-MAD's energies favour large dipoles more than r²SCAN's do, so it probably exaggerates differences between layers. The slab's free faces can set its gap. The melt's height is fixed by an assumed volume for each oxide, which the added thickness mostly repeats.", "note": "This is one small glass. Its step scatters from glass to glass by 0.6 to 1.2 V, depending on the layer, so only the mean of many is a prediction. A state's shares are as the DFT code divides it among the atoms, and another division would give other shares.", "zero_of_the_shifts": "The blank only adds HfO₂ to HfO₂, which should shift nothing, yet its vacuum step lies 0.26 ± 0.05 V from that of the stack with no layer, for an unknown cause. So the zero of these shifts is unsure by about that much, and those from the blank were mostly more negative than the measured ones. This layer's mean shift is negative from the blank and positive from the stack with no layer, so the calculation doesn't show which way it moves a threshold.", "threshold_shift_of_all_cells_V": {"mean": -0.2, "standard_error": 0.065, "cells": 126, "mean_from_the_stack_with_no_layer": 0.063}, "r2SCAN": {"vacuum_step_hafnia_less_silica_eV": -1.55, "slab_gap_eV": 3.331, "highest_filled_state_shares": {"O": 0.95, "Si": 0.02, "Hf": 0.03, "Th": 0.0, "In": 0.0}, "lowest_empty_state_shares": {"O": 0.54, "Si": 0.02, "Hf": 0.06, "Th": 0.02, "In": 0.35}, "threshold_shift_V": -0.146, "largest_force_left_eV_per_angstrom": 0.065, "dopants": {"In": {"effective_coordination_number": 4.43, "oxygen_bond_angstrom": 2.104, "share_of_its_oxygens_on_Si": 0.44, "share_of_its_oxygens_on_Hf": 0.75}, "Th": {"effective_coordination_number": 5.5, "oxygen_bond_angstrom": 2.352, "share_of_its_oxygens_on_Si": 0.36, "share_of_its_oxygens_on_Hf": 0.77}}, "Si_O_Si_bridges": 39, "oxygens_on_one_Si": 18, "O_O_bonds": 0}, "structure_from_the_learned_potentials": {"cell_angstrom": [10.5, 10.5, 29.0], "elements": "O O O O O Si Si O O O O O O O Si O O Si O O O Si Si Si Si O O Si O O O Si O Si O O O O O O O Si O O O Si O Si O O Si Si O O Si O Si O O Si Si O O O Si O Si O O Si O Si O O O O Hf Hf O Hf Hf O O O O O O O O Hf O O Hf Hf O Hf O Hf Hf O O O Hf O Hf Hf O Hf O Hf O O O O Hf O Hf Hf O Hf O Hf O Hf O O O O O O O O O O O O O O O Hf Hf Hf O O O O O O O O O Th Th In In In Th O Th In O O O O O O", "tags": "0001000011000001111000010111010011111001001001101011111011010011100111102112122122111112222121222111112112221121221212221112111222121122212121121111111111111111111111", "positions_angstrom": [[8.595, 2.858, 5.05], [7.49, 2.323, 7.36], [4.572, 2.184, 7.645], [5.254, 6.581, 11.292], [8.938, 7.068, 8.302], [7.246, 3.088, 5.951], [4.482, 1.883, 6.056], [7.182, 4.684, 6.234], [6.848, 1.908, 11.381], [5.78, 0.345, 9.164], [0.291, 10.341, 7.715], [3.583, 8.041, 5.598], [9.866, 8.601, 6.009], [5.073, 6.066, 6.162], [10.054, 2.414, 5.652], [8.648, 6.051, 10.422], [0.046, 4.735, 11.719], [4.495, 1.404, 9.104], [3.177, 0.526, 9.512], [5.875, 2.416, 5.372], [7.478, 7.368, 6.2], [3.532, 6.531, 6.202], [8.811, 2.454, 8.282], [1.824, 2.561, 13.677], [6.568, 6.095, 6.737], [8.411, 3.439, 9.532], [1.931, 8.659, 10.0], [3.793, 2.844, 11.812], [2.935, 6.519, 7.723], [3.571, 5.078, 9.664], [10.207, 0.818, 5.314], [3.209, 9.513, 6.186], [4.174, 4.393, 12.048], [0.688, 8.81, 11.024], [6.228, 1.405, 14.91], [5.549, 4.799, 15.688], [9.01, 1.127, 9.165], [2.65, 5.409, 5.389], [6.499, 6.269, 8.358], [4.335, 2.452, 10.332], [4.184, 0.282, 5.81], [2.167, 3.931, 5.93], [0.902, 5.627, 9.393], [8.343, 9.506, 7.827], [10.048, 2.59, 7.262], [7.721, 6.83, 9.327], [4.475, 2.008, 13.007], [9.527, 10.202, 8.724], [6.137, 4.334, 10.281], [0.786, 3.398, 5.226], [4.8, 5.144, 10.74], [6.529, 6.048, 15.333], [9.997, 9.506, 10.126], [4.511, 8.738, 9.915], [10.331, 5.896, 10.638], [2.064, 4.099, 7.564], [3.154, 9.414, 9.353], [1.247, 9.508, 12.378], [1.741, 9.798, 5.59], [7.345, 3.372, 10.815], [8.673, 8.107, 7.033], [3.147, 9.31, 7.788], [0.207, 7.307, 11.348], [2.144, 1.097, 14.349], [5.976, 9.426, 9.981], [3.262, 2.797, 5.525], [2.335, 5.307, 8.635], [7.101, 8.266, 9.785], [6.891, 9.888, 16.643], [7.273, 0.179, 15.316], [6.293, 9.737, 11.531], [0.245, 10.005, 6.125], [3.92, 2.787, 23.883], [4.87, 2.806, 20.28], [7.955, 3.951, 12.186], [1.478, 2.786, 23.944], [0.765, 1.123, 19.175], [2.628, 4.535, 23.518], [9.128, 8.035, 21.929], [2.572, 9.348, 13.947], [0.039, 6.285, 22.419], [9.169, 9.79, 23.879], [10.214, 2.603, 20.338], [10.442, 6.438, 20.228], [2.889, 7.863, 18.132], [7.583, 10.092, 19.77], [0.97, 0.8, 17.162], [9.168, 2.79, 23.882], [6.727, 2.787, 23.936], [2.627, 1.035, 23.517], [6.408, 1.038, 22.118], [5.291, 6.159, 20.342], [7.874, 4.537, 23.51], [1.353, 6.509, 18.645], [1.478, 9.784, 23.942], [0.041, 2.787, 22.413], [9.13, 1.044, 21.926], [8.453, 2.684, 16.874], [1.787, 9.364, 17.236], [8.105, 6.106, 19.457], [4.103, 4.325, 18.132], [4.356, 1.347, 17.71], [2.627, 8.034, 23.519], [8.708, 0.981, 15.572], [6.014, 0.783, 12.82], [5.289, 6.288, 22.409], [6.404, 4.538, 22.12], [7.874, 8.036, 23.511], [2.495, 3.753, 14.609], [3.141, 4.181, 19.881], [3.88, 1.038, 21.932], [0.935, 9.28, 15.317], [6.728, 6.288, 23.935], [3.921, 9.79, 23.889], [4.198, 7.789, 19.746], [3.879, 8.041, 21.932], [3.994, 1.012, 19.651], [7.877, 1.038, 23.509], [1.156, 1.036, 22.128], [0.043, 9.785, 22.412], [3.405, 9.499, 16.002], [9.577, 4.539, 19.771], [1.156, 4.516, 19.089], [5.29, 2.787, 22.41], [7.594, 6.2, 16.584], [1.141, 6.014, 16.639], [9.251, 1.425, 18.308], [1.154, 4.538, 22.132], [1.48, 6.285, 23.95], [3.923, 6.288, 23.886], [10.301, 10.124, 20.22], [6.728, 9.788, 23.937], [5.551, 7.387, 15.246], [7.741, 3.334, 19.773], [9.125, 4.543, 21.927], [3.876, 4.541, 21.929], [9.169, 6.286, 23.891], [2.79, 6.247, 20.031], [1.156, 8.031, 22.13], [8.309, 1.414, 20.068], [5.289, 9.788, 22.414], [9.476, 4.203, 13.32], [4.83, 9.724, 20.231], [6.405, 8.038, 22.12], [6.611, 2.977, 17.313], [4.465, 9.728, 13.324], [2.967, 7.384, 13.87], [7.245, 9.859, 13.916], [8.752, 3.828, 15.258], [10.38, 5.785, 14.249], [2.202, 2.654, 12.102], [5.79, 7.827, 12.969], [6.343, 5.066, 18.625], [5.175, 8.777, 16.734], [1.934, 5.835, 14.664], [9.585, 5.665, 16.167], [8.809, 8.331, 19.531], [9.296, 4.287, 17.777], [4.616, 2.809, 16.171], [0.212, 0.718, 15.172], [0.179, 8.202, 18.099], [0.177, 2.565, 13.812], [2.34, 10.302, 19.061], [7.198, 6.174, 13.87], [2.347, 2.278, 19.773], [5.611, 7.558, 18.312]]}, "structure_after_r2SCAN": {"cell_angstrom": [10.5, 10.5, 29.0], "elements": "O O O O O Si Si O O O O O O O Si O O Si O O O Si Si Si Si O O Si O O O Si O Si O O O O O O O Si O O O Si O Si O O Si Si O O Si O Si O O Si Si O O O Si O Si O O Si O Si O O O O Hf Hf O Hf Hf O O O O O O O O Hf O O Hf Hf O Hf O Hf Hf O O O Hf O Hf Hf O Hf O Hf O O O O Hf O Hf Hf O Hf O Hf O Hf O O O O O O O O O O O O O O O Hf Hf Hf O O O O O O O O O Th Th In In In Th O Th In O O O O O O", "tags": "0001000011000001111000010111010011111001001001101011111011010011100111102112122122111112222121222111112112221121221212221112111222121122212121121111111111111111111111", "positions_angstrom": [[8.595, 2.858, 5.05], [7.49, 2.323, 7.36], [4.572, 2.184, 7.645], [5.276, 6.604, 11.147], [8.938, 7.068, 8.302], [7.246, 3.088, 5.951], [4.482, 1.883, 6.056], [7.182, 4.684, 6.234], [6.878, 1.932, 11.417], [5.786, 0.363, 9.156], [0.291, 10.341, 7.715], [3.583, 8.041, 5.598], [9.866, 8.601, 6.009], [5.073, 6.066, 6.162], [10.054, 2.414, 5.652], [8.658, 6.09, 10.422], [0.081, 4.74, 11.659], [4.505, 1.423, 9.107], [3.164, 0.572, 9.482], [5.875, 2.416, 5.372], [7.478, 7.368, 6.2], [3.532, 6.531, 6.202], [8.811, 2.454, 8.282], [1.773, 2.626, 13.598], [6.568, 6.095, 6.737], [8.428, 3.445, 9.531], [1.922, 8.728, 10.034], [3.822, 2.908, 11.828], [2.935, 6.519, 7.723], [3.573, 5.017, 9.626], [10.207, 0.818, 5.314], [3.209, 9.513, 6.186], [4.175, 4.468, 12.006], [0.652, 8.842, 11.024], [6.122, 1.413, 14.935], [5.329, 4.932, 15.595], [9.004, 1.125, 9.162], [2.65, 5.409, 5.389], [6.499, 6.269, 8.358], [4.393, 2.412, 10.392], [4.184, 0.282, 5.81], [2.167, 3.931, 5.93], [0.912, 5.675, 9.37], [8.343, 9.506, 7.827], [10.048, 2.59, 7.262], [7.712, 6.854, 9.329], [4.508, 2.177, 13.091], [9.527, 10.202, 8.724], [6.125, 4.301, 10.215], [0.786, 3.398, 5.226], [4.819, 5.154, 10.67], [6.315, 6.182, 15.276], [9.955, 9.487, 10.117], [4.488, 8.796, 9.938], [10.341, 5.932, 10.613], [2.064, 4.099, 7.564], [3.137, 9.461, 9.348], [1.119, 9.614, 12.367], [1.741, 9.798, 5.59], [7.34, 3.381, 10.796], [8.673, 8.107, 7.033], [3.147, 9.31, 7.788], [0.233, 7.322, 11.356], [2.124, 1.207, 14.334], [5.97, 9.452, 9.981], [3.262, 2.797, 5.525], [2.335, 5.307, 8.635], [7.089, 8.3, 9.751], [6.866, 9.901, 16.637], [7.193, 0.202, 15.302], [6.25, 9.756, 11.536], [0.245, 10.005, 6.125], [3.699, 2.931, 23.771], [4.673, 2.954, 20.167], [7.909, 4.062, 12.14], [1.257, 2.931, 23.832], [0.572, 1.274, 19.059], [2.406, 4.68, 23.406], [8.907, 8.18, 21.817], [2.465, 9.47, 13.908], [-0.182, 6.429, 22.307], [8.947, 9.935, 23.768], [10.028, 2.744, 20.227], [10.242, 6.587, 20.11], [2.705, 8.008, 18.049], [7.362, 10.224, 19.675], [0.82, 0.944, 17.043], [8.947, 2.934, 23.77], [6.505, 2.932, 23.825], [2.406, 1.18, 23.405], [6.186, 1.182, 22.007], [5.06, 6.255, 20.234], [7.652, 4.682, 23.399], [1.16, 6.646, 18.537], [1.257, 9.928, 23.83], [-0.18, 2.932, 22.302], [8.909, 1.188, 21.814], [8.282, 2.778, 16.75], [1.608, 9.494, 17.152], [7.91, 6.214, 19.367], [3.928, 4.419, 18.019], [4.252, 1.388, 17.612], [2.406, 8.179, 23.408], [8.604, 1.045, 15.489], [5.949, 0.814, 12.826], [5.068, 6.432, 22.297], [6.182, 4.682, 22.008], [7.653, 8.181, 23.4], [2.345, 3.875, 14.51], [2.953, 4.32, 19.76], [3.659, 1.182, 21.82], [0.792, 9.384, 15.225], [6.506, 6.433, 23.823], [3.699, 9.934, 23.777], [4.011, 7.917, 19.643], [3.658, 8.186, 21.82], [3.794, 1.148, 19.531], [7.656, 1.182, 23.397], [0.934, 1.181, 22.016], [-0.178, 9.93, 22.301], [3.254, 9.585, 15.93], [9.388, 4.671, 19.653], [0.958, 4.659, 18.956], [5.068, 2.932, 22.298], [7.426, 6.278, 16.482], [0.972, 6.17, 16.512], [9.078, 1.558, 18.186], [0.932, 4.683, 22.02], [1.259, 6.43, 23.838], [3.702, 6.432, 23.774], [10.052, 10.291, 20.095], [6.507, 9.933, 23.825], [5.363, 7.535, 15.241], [7.552, 3.438, 19.659], [8.904, 4.688, 21.815], [3.655, 4.686, 21.818], [8.947, 6.431, 23.779], [2.581, 6.38, 19.92], [0.934, 8.176, 22.019], [8.125, 1.508, 19.948], [5.068, 9.933, 22.302], [9.465, 4.231, 13.22], [4.609, 9.861, 20.129], [6.184, 8.183, 22.008], [6.442, 3.121, 17.167], [4.324, 9.891, 13.231], [2.899, 7.5, 13.749], [7.121, 9.883, 13.909], [8.727, 3.867, 15.14], [10.239, 5.892, 14.12], [2.229, 2.676, 12.046], [5.531, 7.876, 12.911], [6.158, 5.136, 18.552], [5.042, 8.958, 16.714], [1.789, 5.974, 14.551], [9.414, 5.765, 16.039], [8.602, 8.444, 19.412], [9.096, 4.397, 17.664], [4.465, 2.897, 16.037], [0.098, 0.824, 15.05], [-0.004, 8.348, 17.996], [0.119, 2.557, 13.653], [2.13, 10.445, 18.974], [6.937, 6.297, 13.793], [2.157, 2.429, 19.638], [5.468, 7.712, 18.27]]}, "run_times": ["melt and quench of 2 cells with the learned potential PET-MAD, 64 runs (166 atoms): 2,127 to 7,478 s each on 4 vCPUs (AMD EPYC, Intel Xeon).", "r²SCAN relaxation, 128 runs (166 atoms): 109 to 1,569 s each on 16 vCPUs (AMD EPYC, Intel Xeon).", "HSE06 single point, 4 runs (166 atoms): 486 to 1,029 s each on 16 vCPUs (AMD EPYC, Intel Xeon)."]}